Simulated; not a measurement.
{"formula": "Nb3Se3S", "space_group": "P6_3/m", "property": "electric field gradients and quadrupole couplings", "method": {"name": "r²SCAN", "program": "dft", "known_error": "In our tests on 74 crystals, 83 quadrupole couplings of various elements lay typically 10% from the measured ones, and within 25% four times in five, though small ones can be far off."}, "notes": ["The gradients are for atoms at rest. Vzz is the tensor's principal value of largest size. A coupling is the size of eQVzz/h, for the isotope's tabulated quadrupole moment Q (Stone, IAEA, INDC(NDS)-0833, 2021)."], "caution": "Some of these results are doubtful; see the notes after them.", "values": {"sites": {"Nb": {"Vzz_1e21_V_per_m2": -3.3, "asymmetry": 0.06, "Vzz_axis": "at right angles to c (towards a neighbouring Se)", "isotope": "93Nb", "quadrupole_coupling_size_MHz": 25.6, "highest_NQR_line_MHz": 4.26}, "Se": {"Vzz_1e21_V_per_m2": 3.77, "asymmetry": 0.65}, "S": {"Vzz_1e21_V_per_m2": 1.78, "asymmetry": 0.0, "isotope": "33S", "quadrupole_coupling_size_MHz": 2.98, "highest_NQR_line_MHz": 1.49}}}, "structure": {"cell": {"a": 9.945, "c": 3.422}, "sites": [["Nb", "6h", 0.4925, 0.1138, 0.25], ["Se", "6h", 0.3362, 0.2805, 0.25], ["S", "2c", "1/3", "2/3", 0.25]], "relaxed_in": "r²SCAN", "starting_structure": "a calculated one, made by putting other elements into a structure from the Materials Project or the Crystallography Open Database and relaxing it with the learned potential PET-OMat"}, "ground_state": {"method": "r²SCAN", "program": "dft", "energy_above_hull_meV_per_atom": 0, "magnetic_order": "none"}, "notes_on_the_results": {"notes": ["Among the atoms of Nb, Vzz lies along 3 different directions.", "By Löwdin's projections, Nb's d orbitals hold 4.26 electrons, and dxy + dx²−y² − (dxz + dyz)/2 − dz² is −0.20, with z along the axis of Vzz. These counts move charge from anions to cations, so they compare only between sites with like neighbours, and to about 0.03 electron. A positive imbalance makes Vzz more positive, but uneven p orbitals, which aren't counted, often outweigh it.", "At Se and S, a coarser mesh of k-points may change the gradient by up to a quarter, or by 0.04 × 10²¹ V/m² where it is small."]}, "run_times": {"this_property": ["r²SCAN single point with electric field gradients, 2 runs (14 atoms): 10 s (931 k-points) and 10 s (375 k-points) on 16 vCPUs (AMD EPYC).", "r²SCAN single point (14 atoms, 375 k-points): 10 s on 16 vCPUs (AMD EPYC).", "Together these used 8.0 vCPU-minutes."]}}